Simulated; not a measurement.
{"material": "amorphous SiO₂/largely crystalline HfO₂ with an oxide layer of 50% Na and 50% Nb", "family": "dipole layers between amorphous silica and largely crystalline hafnia", "design": {"dopant": "Na", "codopant": "Nb", "share": 50}, "added_cations_1e14_per_cm2": {"Na": 3.63, "Nb": 3.63}, "method": "Learned potentials made this structure. NEP89 quenched the two films, and PET-MAD relaxed them, and then, with every mass set to 25 u, melted the middle of the stack at 5000 K, held it at 3200 K for 4.5 ps, cooled it to 1400 K in 9 ps and then to 100 K, and relaxed it. r²SCAN at 500 eV (PAW, Γ point, dipole correction) then relaxed it for up to 12 steps, towards 0.12 eV/Å. Atoms tagged 0 stayed where the potentials put them, and those tagged 2 moved as one body. The undoped stacks' and crystalline oxides' values were calculated beforehand in the DFT code, with the same PAW files. A threshold shift is the vacuum step of a blank, which is the same stack with a layer of HfO₂, less this stack's.", "check_against_measurements": "This method missed its check: for six elements, differences between mean shifts were 0.32 V off, where 0.25 was allowed and predicting no change gives 0.44. That supports a large change's direction, and not its size. The other quantities are unchecked. No measured shift was compared for Na. No measured shift was compared for Nb.", "limits": "There is no silicon channel, gate metal or fixed charge, and the layer was put at the interface by hand. The potentials have no explicit long-range electrostatics. PET-MAD's energies favour large dipoles more than r²SCAN's do, so it probably exaggerates differences between layers. The slab's free faces can set its gap. The melt's height is fixed by an assumed volume for each oxide, which the added thickness mostly repeats.", "note": "This is one small glass. Its step scatters from glass to glass by 0.6 to 1.2 V, depending on the layer, so only the mean of many is a prediction. A state's shares are as the DFT code divides it among the atoms, and another division would give other shares.", "zero_of_the_shifts": "The blank only adds HfO₂ to HfO₂, which should shift nothing, yet its vacuum step lies 0.26 ± 0.05 V from that of the stack with no layer, for an unknown cause. So the zero of these shifts is unsure by about that much, and those from the blank were mostly more negative than the measured ones.", "threshold_shift_of_all_cells_V": {"mean": -1.181, "standard_error": 0.086, "cells": 126, "mean_from_the_stack_with_no_layer": -0.92}, "r2SCAN": {"vacuum_step_hafnia_less_silica_eV": -0.015, "slab_gap_eV": 3.427, "highest_filled_state_shares": {"O": 0.94, "Si": 0.0, "Hf": 0.05, "Na": 0.01, "Nb": 0.0}, "lowest_empty_state_shares": {"O": 0.34, "Si": 0.0, "Hf": 0.05, "Na": 0.01, "Nb": 0.59}, "threshold_shift_V": -0.87, "largest_force_left_eV_per_angstrom": 0.073, "dopants": {"Na": {"effective_coordination_number": 4.57, "oxygen_bond_angstrom": 2.361, "share_of_its_oxygens_on_Si": 0.12, "share_of_its_oxygens_on_Hf": 0.71}, "Nb": {"effective_coordination_number": 4.27, "oxygen_bond_angstrom": 1.894, "share_of_its_oxygens_on_Si": 0.12, "share_of_its_oxygens_on_Hf": 0.65}}, "Si_O_Si_bridges": 47, "oxygens_on_one_Si": 2, "O_O_bonds": 0}, "structure_from_the_learned_potentials": {"cell_angstrom": [10.5, 10.5, 29.0], "elements": "O Si O O O O Si O O O Si O O Si O O Si Si Si O O Si O O O Si Si O Si O O O Si O O Si Si O O Si O Si O Si O O O O Si Si O O Si O O Si O O Si O O O O O O O Si O O O Si O O O Hf O O O O O Hf O O Hf O O Hf O O O Hf O O O Hf O O O Hf O Hf O O O O O O O O O O O Hf O O Hf Hf Hf O O Hf O O Hf Hf Hf Hf Hf Hf Hf O O O Hf Hf Hf O O O O O O Hf O Na Nb Nb O O Na O Na O O Na O Nb O O O O O Nb O", "tags": "01001000101100110111010010110011010010011000100000010010000101110110111111221222111211221221211221211122211212222211212222212122211111112111121211111111111111111111", "positions_angstrom": [[7.891, 5.193, 6.444], [9.32, 1.802, 10.512], [6.822, 0.282, 8.173], [1.609, 0.13, 8.124], [1.897, 1.621, 10.404], [0.536, 1.276, 6.002], [8.693, 3.921, 7.108], [8.406, 7.182, 8.145], [0.088, 2.856, 14.521], [0.491, 7.145, 8.037], [8.756, 4.697, 10.23], [7.801, 1.68, 9.991], [2.058, 3.404, 5.494], [9.74, 7.282, 9.083], [9.622, 6.105, 10.227], [7.071, 8.938, 10.033], [4.563, 2.6, 8.382], [2.408, 8.118, 11.493], [2.122, 5.16, 11.596], [7.243, 5.004, 10.746], [5.439, 8.671, 7.877], [9.956, 9.38, 11.303], [3.94, 5.146, 5.355], [1.858, 6.798, 5.764], [2.379, 5.332, 9.978], [4.308, 0.776, 6.053], [5.972, 5.85, 11.361], [2.594, 6.647, 12.2], [6.03, 9.64, 9.027], [7.02, 7.79, 5.971], [3.954, 1.208, 12.031], [1.376, 1.075, 18.072], [7.302, 1.797, 8.439], [9.858, 8.735, 9.814], [4.41, 7.724, 5.609], [0.564, 7.515, 6.441], [7.091, 8.737, 11.644], [9.622, 7.086, 5.813], [4.414, 2.258, 5.305], [3.178, 2.349, 11.122], [9.815, 0.526, 11.432], [1.221, 1.483, 8.926], [6.127, 2.892, 8.48], [3.434, 6.524, 6.091], [5.291, 5.198, 12.688], [3.928, 3.719, 7.428], [5.436, 10.142, 5.696], [4.317, 1.161, 7.645], [8.194, 6.815, 6.564], [3.628, 3.622, 5.839], [8.135, 2.38, 7.155], [3.36, 9.332, 16.237], [0.884, 2.815, 6.423], [3.536, 6.479, 7.701], [10.139, 1.544, 9.148], [1.424, 10.497, 6.502], [8.848, 4.271, 8.668], [2.868, 0.084, 5.766], [5.616, 8.594, 6.26], [9.414, 3.37, 11.021], [0.703, 9.109, 6.183], [6.538, 7.268, 11.934], [2.826, 3.694, 11.963], [4.829, 10.215, 9.99], [10.112, 3.799, 6.334], [4.097, 2.763, 9.892], [3.45, 6.436, 9.347], [1.507, 2.741, 7.939], [4.886, 6.131, 10.124], [8.639, 8.873, 12.151], [4.599, 10.253, 11.594], [2.833, 7.867, 9.933], [6.39, 8.994, 16.272], [6.809, 8.663, 19.725], [10.147, 0.616, 22.166], [8.4, 9.999, 21.879], [8.352, 0.903, 18.11], [6.648, 9.677, 23.691], [8.398, 7.276, 21.687], [8.395, 2.026, 21.679], [10.309, 4.913, 18.192], [0.685, 5.03, 12.296], [0.127, 5.809, 15.347], [4.896, 8.53, 23.268], [10.122, 3.438, 19.631], [4.764, 3.784, 17.935], [1.396, 8.532, 23.272], [1.396, 4.753, 21.881], [3.504, 4.749, 15.964], [4.896, 10.0, 21.876], [8.396, 3.277, 23.265], [5.2, 3.196, 14.825], [8.397, 4.751, 21.879], [1.44, 6.228, 18.036], [8.445, 7.354, 19.504], [3.148, 1.984, 23.635], [3.151, 7.236, 23.644], [8.68, 6.04, 17.936], [6.647, 5.865, 22.17], [3.132, 0.918, 20.003], [10.132, 10.148, 18.334], [10.174, 0.864, 20.023], [4.894, 4.752, 21.88], [6.643, 7.237, 23.639], [6.646, 1.985, 23.633], [3.231, 6.164, 20.012], [8.54, 5.013, 13.688], [4.893, 7.277, 21.684], [3.083, 8.702, 19.809], [4.894, 2.026, 21.679], [10.143, 1.983, 23.638], [1.396, 10.001, 21.878], [3.146, 0.616, 22.164], [1.393, 7.279, 21.689], [1.333, 9.002, 17.987], [8.39, 2.231, 19.607], [8.398, 8.529, 23.27], [3.178, 5.012, 18.315], [3.145, 9.678, 23.692], [1.393, 2.028, 21.682], [4.895, 3.277, 23.265], [10.148, 9.676, 23.695], [10.144, 7.234, 23.647], [1.362, 7.598, 19.592], [10.146, 5.867, 22.173], [1.472, 2.378, 19.61], [1.395, 3.279, 23.267], [6.648, 0.614, 22.164], [3.145, 5.867, 22.172], [6.868, 9.966, 18.216], [10.209, 6.092, 20.02], [1.648, 3.647, 17.817], [6.515, 0.831, 19.929], [4.011, 2.758, 16.293], [4.967, 7.61, 19.66], [4.972, 2.363, 19.505], [6.646, 4.425, 23.693], [6.586, 6.238, 19.999], [10.124, 8.639, 19.82], [6.792, 3.327, 19.466], [4.534, 6.732, 17.786], [10.146, 4.424, 23.695], [3.049, 10.167, 18.337], [3.144, 4.425, 23.695], [8.396, 6.693, 15.691], [10.227, 4.674, 13.963], [4.77, 8.123, 16.354], [6.033, 9.846, 12.272], [4.284, 7.07, 14.879], [2.71, 0.062, 14.279], [10.27, 0.481, 16.254], [6.656, 5.006, 17.946], [4.904, 9.223, 18.284], [9.699, 3.289, 17.06], [1.683, 7.292, 15.997], [3.463, 9.198, 12.135], [0.499, 2.138, 16.251], [3.177, 3.501, 19.828], [4.503, 1.276, 17.749], [2.375, 1.869, 15.628], [0.931, 8.822, 11.818], [8.547, 8.842, 17.916], [5.029, 5.142, 14.66], [6.398, 5.631, 15.649]]}, "structure_after_r2SCAN": {"cell_angstrom": [10.5, 10.5, 29.0], "elements": "O Si O O O O Si O O O Si O O Si O O Si Si Si O O Si O O O Si Si O Si O O O Si O O Si Si O O Si O Si O Si O O O O Si Si O O Si O O Si O O Si O O O O O O O Si O O O Si O O O Hf O O O O O Hf O O Hf O O Hf O O O Hf O O O Hf O O O Hf O Hf O O O O O O O O O O O Hf O O Hf Hf Hf O O Hf O O Hf Hf Hf Hf Hf Hf Hf O O O Hf Hf Hf O O O O O O Hf O Na Nb Nb O O Na O Na O O Na O Nb O O O O O Nb O", "tags": "01001000101100110111010010110011010010011000100000010010000101110110111111221222111211221221211221211122211212222211212222212122211111112111121211111111111111111111", "positions_angstrom": [[7.891, 5.193, 6.444], [9.313, 1.783, 10.514], [6.822, 0.282, 8.173], [1.609, 0.13, 8.124], [1.888, 1.611, 10.403], [0.536, 1.276, 6.002], [8.693, 3.921, 7.108], [8.406, 7.182, 8.145], [-0.258, 2.357, 13.868], [0.491, 7.145, 8.037], [8.794, 4.709, 10.21], [7.799, 1.695, 9.987], [2.058, 3.404, 5.494], [9.74, 7.282, 9.083], [9.679, 6.102, 10.212], [7.068, 8.927, 10.031], [4.563, 2.6, 8.382], [2.37, 8.095, 11.443], [2.146, 5.116, 11.538], [7.266, 5.057, 10.55], [5.439, 8.671, 7.877], [9.923, 9.355, 11.307], [3.94, 5.146, 5.355], [1.858, 6.798, 5.764], [2.462, 5.289, 9.94], [4.308, 0.776, 6.053], [5.995, 5.858, 11.153], [2.53, 6.626, 12.146], [6.03, 9.64, 9.027], [7.02, 7.79, 5.971], [3.982, 1.182, 11.983], [1.477, 0.602, 17.254], [7.302, 1.797, 8.439], [9.855, 8.732, 9.808], [4.41, 7.724, 5.609], [0.564, 7.515, 6.441], [7.066, 8.694, 11.641], [9.622, 7.086, 5.813], [4.414, 2.258, 5.305], [3.185, 2.316, 11.122], [9.778, 0.492, 11.411], [1.221, 1.483, 8.926], [6.127, 2.892, 8.48], [3.434, 6.524, 6.091], [5.256, 4.952, 12.239], [3.928, 3.719, 7.428], [5.436, 10.142, 5.696], [4.317, 1.161, 7.645], [8.194, 6.815, 6.564], [3.628, 3.622, 5.839], [8.135, 2.38, 7.155], [3.526, 8.978, 15.504], [0.884, 2.815, 6.423], [3.536, 6.479, 7.701], [10.137, 1.553, 9.147], [1.424, 10.497, 6.502], [8.848, 4.271, 8.668], [2.868, 0.084, 5.766], [5.616, 8.594, 6.26], [9.413, 3.363, 11.029], [0.703, 9.109, 6.183], [6.518, 7.211, 11.902], [2.821, 3.659, 11.96], [4.822, 10.189, 9.98], [10.112, 3.799, 6.334], [4.074, 2.756, 9.877], [3.449, 6.456, 9.313], [1.507, 2.741, 7.939], [4.941, 6.271, 9.955], [8.619, 8.817, 12.142], [4.587, 10.222, 11.59], [2.752, 7.853, 9.881], [6.557, 8.511, 15.484], [6.989, 8.206, 18.94], [10.315, 0.169, 21.358], [8.567, 9.553, 21.071], [8.542, 0.362, 17.344], [6.815, 9.231, 22.883], [8.566, 6.83, 20.879], [8.562, 1.58, 20.872], [10.464, 4.485, 17.379], [0.686, 4.979, 12.163], [0.122, 4.932, 15.146], [5.064, 8.084, 22.46], [10.368, 3.049, 18.933], [4.9, 3.339, 17.15], [1.563, 8.085, 22.464], [1.563, 4.307, 21.074], [3.495, 4.372, 15.296], [5.064, 9.554, 21.068], [8.564, 2.831, 22.458], [5.26, 2.834, 14.255], [8.565, 4.305, 21.071], [1.626, 5.756, 17.272], [8.597, 6.872, 18.729], [3.315, 1.538, 22.827], [3.319, 6.79, 22.836], [8.792, 5.53, 17.2], [6.814, 5.418, 21.362], [3.276, 0.474, 19.207], [10.286, 9.622, 17.588], [10.35, 0.429, 19.218], [5.062, 4.306, 21.072], [6.811, 6.79, 22.831], [6.813, 1.539, 22.825], [3.39, 5.74, 19.252], [8.457, 4.889, 13.289], [5.06, 6.831, 20.876], [3.248, 8.262, 19.04], [5.062, 1.58, 20.871], [10.31, 1.537, 22.83], [1.564, 9.555, 21.071], [3.314, 0.169, 21.356], [1.561, 6.833, 20.881], [1.492, 8.529, 17.216], [8.676, 1.834, 18.729], [8.566, 8.083, 22.462], [3.334, 4.557, 17.608], [3.313, 9.231, 22.884], [1.56, 1.582, 20.874], [5.063, 2.831, 22.457], [10.316, 9.23, 22.887], [10.311, 6.788, 22.84], [1.534, 7.14, 18.804], [10.314, 5.421, 21.365], [1.638, 1.924, 18.821], [1.562, 2.833, 22.46], [6.816, 0.168, 21.356], [3.313, 5.421, 21.364], [7.045, 9.485, 17.436], [10.388, 5.666, 19.198], [1.838, 3.139, 17.007], [6.589, 0.341, 19.07], [3.923, 2.325, 15.584], [5.128, 7.192, 18.887], [5.149, 1.895, 18.708], [6.813, 3.979, 22.885], [6.734, 5.787, 19.198], [10.278, 8.196, 19.062], [6.993, 2.817, 18.654], [4.62, 6.334, 17.047], [10.313, 3.978, 22.887], [3.185, 9.708, 17.572], [3.312, 3.979, 22.887], [8.31, 6.705, 15.222], [10.055, 4.223, 13.546], [4.888, 7.721, 15.633], [6.009, 9.791, 12.271], [4.256, 6.642, 14.237], [2.029, -0.644, 14.068], [10.456, -0.11, 15.388], [6.804, 4.514, 17.234], [5.07, 8.814, 17.51], [9.737, 2.607, 16.599], [2.038, 6.198, 15.023], [3.437, 9.155, 12.067], [0.49, 1.612, 15.529], [3.332, 3.055, 19.074], [4.5, 0.866, 16.931], [2.276, 1.538, 14.739], [0.904, 8.803, 11.836], [8.723, 8.304, 17.096], [5.105, 4.766, 14.176], [6.423, 5.408, 15.151]]}, "run_times": ["melt and quench of 2 cells with the learned potential PET-MAD, 64 runs (164 atoms): 2,143 to 8,063 s each on 4 vCPUs (AMD EPYC, Intel Xeon).", "r²SCAN relaxation, 127 runs (164 atoms): 98 to 1,112 s each on 16 vCPUs (AMD EPYC, Intel Xeon).", "HSE06 single point, 3 runs (164 atoms): 463 to 929 s each on 16 vCPUs (AMD EPYC, Intel Xeon)."]}